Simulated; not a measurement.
{"series": "Al in place of Ta at the grain boundaries of TaN (WC type)", "what_changes": "the boundary", "about": "These values are gathered from the members' own records, and the series may have further members that aren't given here. A pair of members is compared in the methods that have both. The methods disagree on it if two put it in opposite orders, each by more than any stated margin, and it's otherwise too close to tell if one is within that margin. Signs are counted likewise. A percentage is null where the mean size is within the margin. Agreement between methods doesn't show that they're right.", "quantities": [{"quantity": "segregation energy, in eV: the guest's lowest form at the boundary less its lowest in the bulk, so negative where it's bound", "methods_and_checks": ["r²SCAN relaxations, from a learned potential's search, with the other methods as single points on those structures, scaled to their own lattices. They're at 0 K, with one guest in a small periodic cell. A guest is kept to its named sort of site, in the bulk too, though it may prefer another. In our tests on 6 cases in conducting compounds, twice the area moved the lowest segregation energy by 0.03 eV on average (3% of the mean size, and at most 0.05 eV), and the change in the work of separation by 0.02 eV on average (2% of the mean size, and at most 0.03 eV). Harder searches on other potentials found a form over 0.05 eV lower, in the bulk or at the boundary, in 1 of 20 random cases, and on the faces in 1 of 20. The wider cells were of NiAl, RuAl and TiN, the searches were in those, ZrN and TaN, and neither had a silicide or an antisite. The perfect crystal's energy, from which a segregation energy counts, is corrected to a cell of 432 sites, by r²SCAN's change there, in every method. Too few measurements could be compared to pass or fail our segregation energies in conducting compounds. Against the only one, a loosely measured free energy in NiAl, r²SCAN bound the guest too strongly, by 438% of the measured size."], "members": [{"member": "(10-12) twin boundary", "r²SCAN": -1.41, "PBEsol": -1.04, "RPBE": -1.07}, {"member": "(10-11) twin boundary", "r²SCAN": -1.04, "PBEsol": -1.01, "RPBE": -0.88}, {"member": "(11-21) twin boundary", "r²SCAN": -1.43, "PBEsol": -1.37, "RPBE": -1.31}, {"member": "(11-22) twin boundary", "r²SCAN": -1.72, "PBEsol": -1.34, "RPBE": -1.58}], "agreement": {"margin": 0.05, "all methods": {"on_each_member's_sign": {"agree": 4, "disagree": 0}, "on_each_pair's_order": {"agree": 3, "disagree": 0, "too_close_to_tell": 3}}, "PBEsol against r²SCAN": {"on_each_member's_sign": {"agree": 4, "disagree": 0}, "on_each_pair's_order": {"agree": 3, "disagree": 0, "too_close_to_tell": 3}, "mean_difference": 0.21, "mean_absolute_difference_as_percent_of_the_mean_size": 15.0, "mean_absolute_difference_in_changes_between_members_as_percent_of_their_mean_size": 66.0}, "RPBE against r²SCAN": {"on_each_member's_sign": {"agree": 4, "disagree": 0}, "on_each_pair's_order": {"agree": 5, "disagree": 0, "too_close_to_tell": 1}, "mean_difference": 0.19, "mean_absolute_difference_as_percent_of_the_mean_size": 13.6, "mean_absolute_difference_in_changes_between_members_as_percent_of_their_mean_size": 33.0}}}, {"quantity": "change in the ideal work of separation, in eV for each guest, when the boundary is parted into two free faces, with the guest in its lowest form on or just under either face", "methods_and_checks": ["r²SCAN relaxations, from a learned potential's search, with the other methods as single points on those structures, scaled to their own lattices. They're at 0 K, with one guest in a small periodic cell. A guest is kept to its named sort of site, in the bulk too, though it may prefer another. In our tests on 6 cases in conducting compounds, twice the area moved the lowest segregation energy by 0.03 eV on average (3% of the mean size, and at most 0.05 eV), and the change in the work of separation by 0.02 eV on average (2% of the mean size, and at most 0.03 eV). Harder searches on other potentials found a form over 0.05 eV lower, in the bulk or at the boundary, in 1 of 20 random cases, and on the faces in 1 of 20. The wider cells were of NiAl, RuAl and TiN, the searches were in those, ZrN and TaN, and neither had a silicide or an antisite. Too few measurements could be compared to pass or fail our changes to cohesion in conducting compounds. r²SCAN had the right sign for 0 of 2 guests that mechanical tests find to strengthen NiAl's boundaries, or for 2 of 2 with the guest left where the cut finds it. No other compound was checked."], "members": [{"member": "(10-12) twin boundary", "note": "In r²SCAN, PBEsol and RPBE, on the faces, the cell without the guest is magnetic, and the guest can change its moments.", "r²SCAN": -1.67, "PBEsol": -1.99, "RPBE": -1.7}, {"member": "(10-11) twin boundary", "note": "In r²SCAN, PBEsol and RPBE, on the faces, the cell without the guest is magnetic, and the guest can change its moments.", "r²SCAN": -1.73, "PBEsol": -1.38, "RPBE": -1.4}, {"member": "(11-21) twin boundary", "note": "In r²SCAN, on the faces, the cell without the guest is magnetic, which may be an artefact. ", "r²SCAN": -2.41, "PBEsol": -2.19, "RPBE": -2.23}, {"member": "(11-22) twin boundary", "note": "In r²SCAN, on the faces, the final single point has forces of up to 0.40 eV/Å, so the form may lie somewhat lower. In r²SCAN, on the faces, the cell without the guest is magnetic, which may be an artefact.", "r²SCAN": -1.19, "PBEsol": -1.31, "RPBE": -1.11}], "agreement": {"margin": 0.05, "all methods": {"on_each_member's_sign": {"agree": 4, "disagree": 0}, "on_each_pair's_order": {"agree": 5, "disagree": 1}}, "PBEsol against r²SCAN": {"on_each_member's_sign": {"agree": 4, "disagree": 0}, "on_each_pair's_order": {"agree": 5, "disagree": 1}, "mean_difference": 0.0325, "mean_absolute_difference_as_percent_of_the_mean_size": 14.4, "mean_absolute_difference_in_changes_between_members_as_percent_of_their_mean_size": 63.2}, "RPBE against r²SCAN": {"on_each_member's_sign": {"agree": 4, "disagree": 0}, "on_each_pair's_order": {"agree": 5, "disagree": 1}, "mean_difference": 0.14, "mean_absolute_difference_as_percent_of_the_mean_size": 8.9, "mean_absolute_difference_in_changes_between_members_as_percent_of_their_mean_size": 31.7}}}]}